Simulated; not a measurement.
{"fragment": "CO2", "formula": "CO2", "face": "ScSi(010)", "about": "Part of a network of reactions for the thermal atomic layer deposition of ScSi on itself. The slab was cut from the crystal at rev-vdW-DF2's lattice (a = 3.975, b = 9.870, c = 3.658 Å), and is 7.6 Å thick, with its lowest 50% of atoms held and Sc and Si outermost. In rev-vdW-DF2 it had the lowest surface energy of 26 endings of 9 low-index faces that aren't polar, each in its smallest cell, at chemical potentials midway between those of the film's equilibria with its two neighbouring solids. In rev-vdW-DF2's tests of this slab with Cl, CO and an adatom, a finer k-mesh than the energies' moved an energy of adsorption by up to 0.01 eV (0.6%), a wider cell (where the site was the same) by 0.007 eV (0.3%), and more held layers by 0.02 eV (1.1%), where the percentages are of those energies' mean size. Its low work function can bring the program's warning of density in the vacuum, but 7.5 Å more vacuum moved the energies of HN(CH₃)₂, CH₃ and Br by at most 0.001 eV (0.1% of their binding).", "method": "Plane-wave PAW DFT. rev-vdW-DF2 made the structures and vibrations, from starts that learned potentials proposed, and r²SCAN+rVV10, optB88-vdW and RPBE are single points on those structures. optB88-vdW is close kin to rev-vdW-DF2, so their agreement shows little, and RPBE has no dispersion, so it binds large fragments too weakly. A star marks what is adsorbed. Each fragment is alone in its cell on a clean face, where a film that grows is crowded and rough. Energies are electronic, with no zero-point energy unless they say so. The slab is Sc32Si32, with its lowest 32 atoms held, in a cell of 1.16 nm² by 22.5 Å, with a dipole correction. Its k-mesh is 2×2 shifted for structures and 3×3 for energies, which are extrapolated from a Gaussian smearing of 0.2 eV. Each energy had a search for lower electronic states. rev-vdW-DF2's also tested for a magnet, and the other methods have spin only where it found one. Free molecules and solids were relaxed in rev-vdW-DF2 too, in cells and meshes of their own, and each method has one cutoff for them and the slab. Atoms count as bonded within 1.22 times the sum of their covalent radii plus 0.1 Å, and hollows of different stacking aren't told apart. Wavenumbers are with the slab held still, so by the reduced mass the stretch of a bond to one of its atoms is too low, by up to about half where that atom is much the lighter.", "search": "The learned potential PET-MAD relaxed 112 starts, which were made by docking it at random sites. It then tried 64 changes to the lowest. Another learned potential relaxed 144 more starts. DFT relaxed 3 of the proposed structures.", "known_errors": ["Against 9 binding energies of H, O and small molecules on Ru, Rh and Ir, derived from measurements, the mean absolute error was 0.33 eV (29% of the mean size) in rev-vdW-DF2, 0.49 (43%) in r²SCAN+rVV10, 0.33 (29%) in optB88-vdW and 0.29 (25%) in RPBE. In rev-vdW-DF2, all of them were too strong. RPBE's error is mostly that of NH₃ and two alkanes, which it binds too weakly or not at all. In rev-vdW-DF2, 7 differences between them of over 0.2 eV (0.61 on average) were 25% off, and 100% had the right sign. So rev-vdW-DF2 missed our pass mark (0.2 eV and 25%, with differences under 50% off and 85% right in sign). Trends between faces are barely tested. No measured case had a halogen, a precursor or a large ligand, or was on Mo or a compound.", "A random 75 early fragments were searched again, about three times as hard and from another seed. In rev-vdW-DF2 that found a state over 0.1 eV lower (3% of a mean formation energy) in 6 of them, by at most 0.8 eV. The larger ones among them had had about 50 to 65 starts on PET-MAD, where later ones have 112."], "first_starts_that_became_something_else_on_PET-MAD": {"CO* + O*": 8}, "adsorption_energy_eV": {"reaction": "CO2(g) → CO2*", "rev-vdW-DF2": -2.3, "r²SCAN+rVV10": -2.44, "optB88-vdW": -2.41, "RPBE": -1.39, "range": "1.05 eV, 49% of their mean size (0.14 eV without RPBE)", "signs": "agree"}, "formation_energy_eV": {"reaction": "2 H2O(g) + CH4(g) → CO2* + 4 H2(g)", "rev-vdW-DF2": -0.32, "r²SCAN+rVV10": -0.11, "optB88-vdW": -0.54, "RPBE": 0.63, "range": "1.17 eV, 292% of their mean size (0.43 eV without RPBE)", "signs": "differ, but only by RPBE's"}, "desorption": {"about": "Whole, by detailed balance with an ideal gas, assuming that every collision sticks with no barrier, on 15 sites a nm². It may react sooner. The adsorbate's atoms vibrate harmonically on a rigid slab, with imaginary modes and those under 50 cm⁻¹ raised to that, which understates the entropy of what is loosely bound.", "°C": [200, 300, 400], "rev-vdW-DF2_zero_point_change_on_adsorbing_eV": -0.03, "free_energy_of_adsorption_at_10_Pa_eV": {"rev-vdW-DF2": [-1.13, -0.88, -0.63], "r²SCAN+rVV10": [-1.26, -1.01, -0.76], "optB88-vdW": [-1.23, -0.98, -0.73], "RPBE": [-0.22, 0.04, 0.28]}, "log10_rate_constant_per_s": {"rev-vdW-DF2": [-7.9, -3.7, -0.7], "r²SCAN+rVV10": [-9.4, -4.8, -1.7], "optB88-vdW": [-9.1, -4.6, -1.5], "RPBE": [1.8, 4.4, 6.1], "range": [11.2, 9.2, 7.8], "range_without_RPBE": [1.5, 1.1, 1.0]}}, "in_rev-vdW-DF2": {"bonded": "O to 2 Sc (×2); C to 4 Sc and 1 Si", "bonds_to_the_slab_Å": {"O1–Sc(s)": [2.24, 2.24], "C2–Si(s)": [1.85], "C2–Sc(s)": [2.58, 2.58, 2.58, 2.58], "O3–Sc(s)": [2.24, 2.24]}, "own_bonds_Å": {"O1–C2": 1.37, "C2–O3": 1.37}, "bader_charge_e": -2.3, "bader_charges_e": {"O1": -1.17, "C2": 0.05, "O3": -1.17}, "work_function_eV": {"clean": 2.93, "with_it": 3.36}, "d_band_centre_of_the_bonded_atoms_when_clean_eV": 1.38, "largest_move_of_a_slab_atom_Å": 0.56, "wavenumbers_cm-1": "206 219 270 342 369 376 602 1008 1110", "poses_and_their_eV_above_it_on_the_structures_mesh": [["O to 2 Sc (×2); C to 4 Sc and 1 Si", 0.0], ["O to 1 Sc (×2); C to 2 Sc", 0.06], ["O to 1 Sc (×2); C to 2 Sc", 0.12]], "structure_Å": "O1 0.00 0.00 1.52; C2 -0.89 0.82 0.88; O3 -1.77 1.63 1.52; Sc(s) 1.59 0.76 0.14; Sc(s) -0.62 -1.65 0.14; Si(s) -0.89 0.82 -0.97; Sc(s) -3.37 0.87 0.14; Sc(s) -1.15 3.28 0.14"}, "run_times": ["a search for a fragment's poses with the learned potential PET-MAD (67 atoms): 292 s on 16 vCPUs (AMD EPYC).", "relaxations with a learned potential, and not DFT (67 atoms): 19 s on one shared H100.", "rev-vdW-DF2 relaxation of a slab, 4 runs (64 to 67 atoms): 41 to 91 s each on 16 vCPUs (AMD EPYC, Intel Xeon).", "rev-vdW-DF2 single point on a slab, with a search for lower electronic states, 4 runs (64 to 67 atoms): 38 to 936 s each on 16 vCPUs (AMD EPYC, Intel Xeon).", "r²SCAN+rVV10 single point on a slab, with a search for lower electronic states, 2 runs (64 to 67 atoms): 85 to 267 s each on 16 vCPUs (AMD EPYC, Intel Xeon).", "optB88-vdW single point on a slab, with a search for lower electronic states, 2 runs (64 to 67 atoms): 47 to 59 s each on 16 vCPUs (AMD EPYC).", "RPBE single point on a slab, with a search for lower electronic states, 2 runs (64 to 67 atoms): 41 to 60 s each on 16 vCPUs (Intel Xeon).", "rev-vdW-DF2 force constants of an adsorbate by finite differences in the DFT code (67 atoms): 438 s on 16 vCPUs (Intel Xeon)."]}